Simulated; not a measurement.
{"formula": "ScZn4Ga2", "space_group": "Cmmm", "property": "orbital make-up of the electronic states", "method": {"name": "r²SCAN, with Löwdin's projections of the states", "program": "our DFT code", "known_error": "In our tests on 61 crystals, our DFT code and VASP agreed within 0.05 eV on a centre and 1 point on a share nine times in ten, but another choice of orbitals often changes a share by 10 to 60% of itself, and typically moves a centre by 0.1 eV, or by 0.3 for an early metal's d and 0.7 for a metal's p."}, "notes": ["Our DFT code projects the states on free atoms' orbitals, made orthogonal by Löwdin's method, and our own script averages over energy, so counts and shares are approximate.", "A shell's centre is the mean energy of the middle 80% of its filled states, over all its element's atoms, and its marks are the means around their 10% and 90% points. Its count includes its share of the bonds, so a formally empty shell has one too.", "In our tests against measurement (in arXiv:1505.05245 and arXiv:2007.11150), r²SCAN put the d states of Zn and Cd 1.6 to 3.2 eV too high.", "Energies are from the Fermi level, and states are counted down to −17 eV. A shell may have gaps between its marks, so its centre is a mean and needn't be a level. Weight in a distant band can pull a mark far out, and the centre too.", "Densities of states are of both spins, and are converged to about 5%, except beside narrow peaks and in dips. Those at the Fermi level are averaged over about 0.1 eV, so beside a steep edge they take in its tail.", "The rest of the states lies in shells that aren't named, such as most elements' outer s, or in no orbital, as between the atoms. Most metals' empty p shells aren't projected on, so their neighbours' counts and shares take in part of that weight.", "The d shell of Sc is wide enough to take in part of the neighbours' states, so its weight in the filled states and at the Fermi level can be too high."], "values": {"filled_shells": {"Sc 3d": {"electrons_per_atom": 2.0, "centre_eV": -1.9, "lower_mark_eV": -6.1, "upper_mark_eV": -0.3}, "Zn 3d": {"electrons_per_atom": 10.0, "centre_eV": -8.02, "lower_mark_eV": -8.6, "upper_mark_eV": -7.5}, "Ga 4s": {"electrons_per_atom": 1.3, "centre_eV": -7.39, "lower_mark_eV": -10.1, "upper_mark_eV": -2.4}, "Ga 4p": {"electrons_per_atom": 3.1, "centre_eV": -3.58, "lower_mark_eV": -8.1, "upper_mark_eV": -0.9}}, "states_at_the_fermi_level_per_eV_per_atom": 0.29, "mean_states_per_eV_per_atom_in_ranges_from_the_fermi_level": {"−1.5 to 0 eV": 0.32, "−0.3 to 0 eV": 0.28, "0 to 0.3 eV": 0.29, "0 to 1.5 eV": 0.41}, "shares_at_the_fermi_level_percent": {"Sc 3d": 38, "Ga 4p": 26, "Ga 4s": 6, "Zn 3d": 2, "the rest": 28}, "states_at_the_fermi_level_per_eV_per_atom_of_its_element": {"Sc 3d": 0.76, "Zn 3d": 0.01, "Ga 4s": 0.061, "Ga 4p": 0.27}}, "structure": {"cell": {"a": 3.948, "b": 14.682, "c": 3.885}, "sites": [["Sc", "2a", 0, 0, 0], ["Zn", "4i", 0, 0.3102, 0], ["Zn", "4j", 0, 0.1846, 0.5], ["Ga", "4j", 0, 0.4196, 0.5]], "relaxed_in": "r²SCAN", "starting_structure": "a calculated one from the Alexandria database"}, "ground_state": {"method": "r²SCAN", "program": "our DFT code", "energy_above_hull_meV_per_atom": 64, "magnetic_order": "none"}, "notes_on_the_results": {"notes": ["Within 1.5 eV of the Fermi level the density of states, per eV and atom and averaged over about 0.1 eV, is highest (0.68) at +1.35 eV. Within 1.5 eV of the Fermi level it is lowest (0.25) at −0.40 eV."]}, "run_times": {"this_property": ["Our DFT code, r²SCAN single point with density of states (7 atoms, 9×9×9 k-mesh, 17×17×17 k-mesh for the density of states): 24 s on 16 vCPUs (AMD EPYC)."]}}